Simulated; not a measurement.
{"formula": "SnSe", "space_group": "P2_1/m", "property": "band gap's change with temperature", "method": {"name": "the non-adiabatic theory of Allen, Heine and Cardona, with r²SCAN's electrons and harmonic phonons from displaced atoms in a supercell", "program": "VASP 6.6.1, with our DFT code for the Born charges, the electronic permittivity and the expansion's effect on the gap; UPET 0.3.1 for the learned potentials; phonopy 4.13.0 to test the phonons; and our own scripts for the force constants, the longest polar waves, Fröhlich's estimate and the expansion", "known_error": "In our tests on tetrahedral group IV, III–V and II–VI semiconductors, 12 slopes near 300 K were typically 12% off measurement, mostly too gentle, and 15 zero-point shifts 40% off (most against the values in Miglio et al., arXiv:2011.12765), mostly too large in size, but other crystals may err far more: in LiH the method missed nearly all of the gap's measured fall from 0 to 300 K."}, "notes": ["Each shift, and each change of the cell, is from the static crystal, whose atoms are at rest. A band edge's shift is positive upward in energy. The edges' wave vectors are the ground state's, and a real or warm crystal may order its valleys otherwise. Excitons, spin–orbit coupling and the phonons' anharmonicity are left out.", "The thermal expansion is by the quasi-harmonic approximation to first order, in the learned potential PET-OMAD, on a structure that the potential relaxed and DFT didn't. Its strains are put on the cell that is given, and DFT gives their effect on the gap.", "That expansion may be far off, as the learned potential that gives it has no dispersion, which layers, chains and molecules need.", "The phonons were calculated in one supercell, of 72 atoms and with one wave vector for its electrons, and interpolated to a mesh of 24×24×24, with a correction for longer polar waves.", "The vibrations are calculated without rVV10, in the cell that was relaxed with it.", "The real gap of some compounds of divalent Sn widens with warming. If this is such a crystal, even the slope's sign may be wrong. After our tests, and with our DFT code, this method gave PbTe +0.03 meV/K in all and −0.08 at a fixed lattice, against a measured +0.3 to +0.5 (quoted in arXiv:1809.02643).", "Fröhlich's binding, αħω, is what the field of the polar phonons alone would give a carrier at its band edge, and is only for comparison. Its mass is the square of the mean of √m over directions and over the edge's bands, a polar phonon's energy from the edge.", "A band edge's k is in the reciprocal vectors of the cell that is given."], "caution": "Some of these results are doubtful; see the notes after them.", "values": {"slope_at_300_K_meV_per_K": null, "zero_point_shift_meV": null, "shift_at_300_K_meV": null, "change_from_0_to_300_K_meV": null, "band_gap_at_300_K_in_r²SCAN+rVV10_eV": null, "by_vibrations_at_a_fixed_lattice": {"slope_at_300_K_meV_per_K": -4.99, "zero_point_shift_meV": -219, "shift_at_300_K_meV": -1536}, "valence_edge_at_a_fixed_lattice": {"at": "a point near k = (0.41, 0, −0.66)", "slope_at_300_K_meV_per_K": 1.57, "zero_point_shift_meV": 60, "shift_at_300_K_meV": 482}, "conduction_edge_at_a_fixed_lattice": {"at": "the zone-boundary point k = (0, 0, 0.5)", "slope_at_300_K_meV_per_K": -3.42, "zero_point_shift_meV": -160, "shift_at_300_K_meV": -1054}, "frohlich_coupling": {"hole": 0.36, "electron": 0.53}, "frohlich_binding_meV": {"hole": 7, "electron": 11}, "frohlich_mass_m_e": {"hole": 0.15, "electron": 0.32}, "mean_electronic_permittivity": 17.4, "mean_static_permittivity": 52.3, "mean_polar_phonon_meV": 21, "mean_phonon_meV": 13, "rms_displacement_along_one_axis_pm": {"Se": {"0 K": 4.7, "300 K": 11.9}, "Sn": {"0 K": 4.7, "300 K": 13.5}}}, "measured": ["Measured on SnSe (Pnma): electronic permittivity 16 (single crystal, along c, 295 K, far-infrared reflectance).", "Measured on SnSe (orthorhombic, distorted NaCl, Pnma): static permittivity 45."], "structure": {"cell": {"a": 4.412, "b": 4.167, "c": 6.159, "beta": 108.83}, "sites": [["Sn", "2e", 0.208, 0.25, 0.2369], ["Se", "2e", 0.3439, 0.25, 0.7058]], "relaxed_in": "r²SCAN+rVV10", "starting_structure": "a calculated one from the Alexandria database"}, "ground_state": {"method": "r²SCAN+rVV10", "program": "our DFT code", "energy_above_hull_meV_per_atom": 16, "band_gap_eV": 0.38, "band_gap_with_spin_orbit_eV": 0.36, "magnetic_order": "none"}, "notes_on_the_results": {"notes": ["The slope is steeper than 3 meV/K, far beyond any that we have tested, so it's doubtful.", "By 300 K the gap moves by over half of itself, which is too much for a theory of second order.", "The expansion changes the volume by +0.38% at 0 K and +1.97% at 300 K, by which temperature it has changed a by +1.27%, b by −0.45% and c by +1.18%.", "That would move the gap by +1 meV at 0 K and −12 meV at 300 K, with a slope of −0.012 meV/K.", "With that expansion the gap's shifts at 0 and 300 K would be −219 and −1548 meV, with a slope of −5.003 meV/K. Those totals are too unsure to be among the values, and the shifts at a fixed lattice aren't those of a real crystal.", "Halving that mesh moves the shifts at 0 and 300 K by 15 and 19 meV, and the slope by 0.12 meV/K.", "The gap is narrower than any on which the supercell's one wave vector has been tested, so that may screen the vibrations wrongly.", "In a first supercell, of 48 atoms, a phonon branch came out imaginary or nearly so between the calculated wave vectors, so the run was repeated in one of 72 atoms, whose result this is.", "In the first supercell the gap's shifts at a fixed lattice, at 0 and 300 K, were −14 and +9 meV, with a slope of +0.077 meV/K, and may be far off.", "In VASP's runs for the vibrations, the gap between the wave vectors of the ground state's edges is 0.39 eV before any shift.", "The modes that slide, turn and bend the chains are therefore rough, and so is the slope, which they feed.", "The remaining notes are on the crystal's structure and ground state.", "The crystal lies 16 meV per atom above another structure of this formula, one from the Materials Project in space group Pnma.", "In r²SCAN+rVV10, a gap as narrow as this crystal's is often half the real one, or less."]}, "run_times": {"this_property": ["Our DFT code, r²SCAN single point (4 atoms, 216 k-points): 6 s on 4 vCPUs (AMD EPYC).", "Our DFT code, r²SCAN DFPT permittivity and Born charges with their ground state (4 atoms, 216 k-points, 480-point k-mesh for the density and further k-points of its own for the field's response): 44 s on 16 vCPUs (AMD EPYC).", "The learned potential PET-OMAD, relaxation, and quasi-harmonic phonons in supercells (4-atom unit cell): 2.1 min on 4 vCPUs (AMD EPYC).", "Our DFT code, r²SCAN+rVV10 single point, 4 runs (4 atoms, 392 k-points): 9 to 11 s each on 4 vCPUs (AMD EPYC), summing to 41 s.", "Our DFT code, r²SCAN+rVV10 single point with band energies, 4 runs (4 atoms): from 10 s (216 k-points, bands at 96 k-points) to 11 s (200 k-points, bands at 96 k-points) on 4 vCPUs (AMD EPYC), summing to 42 s."]}}